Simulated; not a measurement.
{"formula": "SrIrZn3", "space_group": "C2/m", "property": "electric field gradients and quadrupole couplings", "method": {"name": "r²SCAN", "program": "dft", "known_error": "These runs use's own PAW data, which differ from the ground state's."}, "notes": ["The gradients are for atoms at rest. Vzz is the tensor's principal value of largest size. A coupling is the size of eQVzz/h, for the isotope's tabulated quadrupole moment Q (Stone, IAEA, INDC(NDS)-0833, 2021). A site's number counts its element's sites in the structure's order.", "Spin–orbit coupling is left out, which can move the gradients at and beside Ir. In our tests it moved some heavy elements' by next to nothing, and Bi's in Bi₂Se₃ by over half.", "At Sr, Zn1, Zn2, Zn3 and Zn4, a coarser mesh of k-points may change the gradient by up to a quarter, or by 0.04 × 10²¹ V/m² where it is small."], "values": {"sites": {"Sr": {"Vzz_1e21_V_per_m2": -5.72, "asymmetry": 0.34, "isotope": "87Sr", "quadrupole_coupling_size_MHz": 42.2, "highest_NQR_line_MHz": 6.97}, "Ir": {"Vzz_1e21_V_per_m2": -6.27, "asymmetry": 0.55, "Vzz_axis": "at 62° to its shortest bond (to Zn)", "isotope": "191Ir", "quadrupole_coupling_size_MHz": 124, "highest_NQR_line_MHz": 64.9}, "Zn1": {"Vzz_1e21_V_per_m2": -14.1, "asymmetry": 0.01, "isotope": "67Zn", "quadrupole_coupling_size_MHz": 41.5, "highest_NQR_line_MHz": 12.4}, "Zn2": {"Vzz_1e21_V_per_m2": 10.2, "asymmetry": 0.78, "isotope": "67Zn", "quadrupole_coupling_size_MHz": 30.2, "highest_NQR_line_MHz": 8.28}, "Zn3": {"Vzz_1e21_V_per_m2": 10.6, "asymmetry": 0.02, "isotope": "67Zn", "quadrupole_coupling_size_MHz": 31.3, "highest_NQR_line_MHz": 9.4}, "Zn4": {"Vzz_1e21_V_per_m2": 9.59, "asymmetry": 0.76, "isotope": "67Zn", "quadrupole_coupling_size_MHz": 28.3, "highest_NQR_line_MHz": 7.78}}}, "structure": {"cell": {"a": 15.506, "b": 4.295, "c": 5.962, "beta": 98.32}, "sites": [["Sr", "4i", 0.3492, 0, 0.1349], ["Ir", "4i", 0.1368, 0, 0.285], ["Zn", "2a", 0, 0, 0], ["Zn", "2c", 0, 0, 0.5], ["Zn", "4i", 0.2718, 0, 0.6056], ["Zn", "4i", 0.4424, 0, 0.6647]], "relaxed_in": "r²SCAN", "starting_structure": "a calculated one from the Alexandria database"}, "ground_state": {"method": "r²SCAN", "program": "dft", "energy_above_hull_meV_per_atom": 25, "magnetic_order": "none"}, "notes_on_the_results": {"notes": ["By Löwdin's projections in the DFT code, Ir's d orbitals hold 8.52 electrons, and dxy + dx²−y² − (dxz + dyz)/2 − dz² is +0.07, with z along the axis of Vzz. These counts move charge from anions to cations, so they compare only between sites with like neighbours, and to about 0.03 electron. A positive imbalance makes Vzz more positive, but uneven p orbitals, which aren't counted, often outweigh it.", "The gradient at Ir is less sure than the known error says.", "The remaining notes are on the crystal's structure and ground state.", "The crystal lies 25 meV per atom above another structure of this formula, one from OQMD in space group P4/nmm."]}, "run_times": {"this_property": ["r²SCAN single point with electric field gradients (10 atoms, 2,112 k-points): 46 s on 16 vCPUs (Intel Xeon).", "r²SCAN single point with electric field gradients on a coarser k-mesh as a check (10 atoms, 1,120 k-points): 2.4 min on 4 vCPUs (Intel Xeon).", "r²SCAN single point (10 atoms, 540 k-points): 25 s on 16 vCPUs (Intel Xeon).", "Together these used 28 vCPU-minutes."]}}